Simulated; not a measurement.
{"formula": "HfZrMoNi", "space_group": "F-43m", "property": "orbital make-up of the electronic states", "method": {"name": "r²SCAN, with Löwdin's projections of the states", "program": "our DFT code", "known_error": "In our tests on 61 crystals, our DFT code and VASP agreed within 0.05 eV on a centre and 1 point on a share nine times in ten, but another choice of orbitals often changes a share by 10 to 60% of itself, and typically moves a centre by 0.1 eV, or by 0.3 for an early metal's d and 0.7 for a metal's p."}, "notes": ["Our DFT code projects the states on free atoms' orbitals, made orthogonal by Löwdin's method, and our own script averages over energy, so counts and shares are approximate.", "A shell's centre is the mean energy of the middle 80% of its filled states, over all its element's atoms, and its marks are the means around their 10% and 90% points. Its count includes its share of the bonds, so a formally empty shell has one too.", "Energies are from the Fermi level, and states are counted down to −12 eV, or −17 for Hf 5d, Zr 4d and Mo 4d. A shell may have gaps between its marks, so its centre is a mean and needn't be a level. Weight in a distant band can pull a mark far out, and the centre too.", "Densities of states are of both spins, and are converged to about 5%, except beside narrow peaks and in dips. Those at the Fermi level are averaged over about 0.1 eV, so beside a steep edge they take in its tail.", "The rest of the states lies in shells that aren't named, such as most elements' outer s, or in no orbital, as between the atoms. Most metals' empty p shells aren't projected on, so their neighbours' counts and shares take in part of that weight.", "These states are calculated without spin–orbit coupling, which would split Hf 5d."], "structure": {"cell": {"a": 6.494}, "sites": [["Hf", "4a", 0, 0, 0], ["Zr", "4b", 0.5, 0.5, 0.5], ["Mo", "4c", 0.25, 0.25, 0.25], ["Ni", "4d", 0.75, 0.75, 0.75]], "relaxed_in": "r²SCAN", "starting_structure": "a calculated one from the Alexandria database"}, "values": {"filled_shells": {"Hf 5d": {"electrons_per_atom": 3.0, "centre_eV": -2.07, "lower_mark_eV": -3.7, "upper_mark_eV": -0.6}, "Zr 4d": {"electrons_per_atom": 3.0, "centre_eV": -2.12, "lower_mark_eV": -3.9, "upper_mark_eV": -0.6}, "Mo 4d": {"electrons_per_atom": 5.6, "centre_eV": -1.53, "lower_mark_eV": -3.5, "upper_mark_eV": -0.6}, "Ni 3d": {"electrons_per_atom": 8.8, "centre_eV": -2.15, "lower_mark_eV": -3.0, "upper_mark_eV": -0.9}}, "states_at_the_fermi_level_per_eV_per_atom": 0.49, "mean_states_per_eV_per_atom_in_ranges_from_the_fermi_level": {"−1.5 to 0 eV": 1.37, "−0.3 to 0 eV": 0.55, "0 to 0.3 eV": 0.44, "0 to 1.5 eV": 0.66}, "shares_at_the_fermi_level_percent": {"Ni 3d": 31, "Mo 4d": 20, "Zr 4d": 18, "Hf 5d": 17, "the rest": 15}, "states_at_the_fermi_level_per_eV_per_atom_of_its_element": {"Hf 5d": 0.34, "Zr 4d": 0.35, "Mo 4d": 0.39, "Ni 3d": 0.6}}, "ground_state": {"method": "r²SCAN", "program": "our DFT code", "energy_above_hull_meV_per_atom": 107, "magnetic_order": "none"}, "notes_on_the_results": {"notes": ["Within 1.5 eV of the Fermi level the density of states, per eV and atom and averaged over about 0.1 eV, is highest (2.20) at −1.15 eV. It stays above half of that from −1.48 to −0.58 eV. Within 1.5 eV of the Fermi level it is lowest (0.28) at the upper end of that range."]}, "run_times": {"this_property": ["Our DFT code, r²SCAN single point with density of states (4 atoms, 10×10×10 k-mesh, 18×18×18 k-mesh for the density of states): 18 s on 4 vCPUs (AMD EPYC)."]}}